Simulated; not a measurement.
{"formula": "ZnO", "space_group": "P6_3mc", "property": "electronic permittivity and Born charges", "method": {"name": "HSE06 perturbation theory, with the ions held, on the structure from r²SCAN", "program": "dft", "known_error": "In our tests of HSE06 on 19 crystals without moments, the electronic permittivity was typically 2% from the measured one, and at worst 35% too low."}, "notes": ["Those differ slightly, which adds to the error of any difference between the runs, and can by itself fail a check.", "The indices and the reflectance, at normal incidence, hold well below the gap and above the vibrations, and the polarisability is by Clausius and Mossotti's relation. A single permittivity is a mean over directions, and the single index and the reflectance follow from the mean electronic permittivity. The principal indices are listed lowest first, and the birefringence is their spread.", "Tensors have x along a and y in the plane of a and b, and a Born tensor is that of the atom at its site's listed position, with a row for each direction of the field. An element's sites are numbered in the structure's order.", "The structure's stability wasn't tested in HSE06.", "The remaining notes are on the crystal's structure and ground state.", "A crystal with this formula and space group has been made, but this one began from another, predicted structure, and needn't have the same arrangement of atoms.", "The gap of an oxide of Zn, Cd, In or tetravalent Sn in r²SCAN is often half the real one."], "caution": "Some of these results are doubtful; see the notes after them.", "structure": {"cell": {"a": 3.224, "c": 15.732}, "sites": [["Zn", "2a", 0, 0, 0], ["Zn", "2b", "1/3", "2/3", 0.1665], ["Zn", "2b", "1/3", "2/3", 0.8333], ["O", "2a", 0, 0, 0.1252], ["O", "2b", "1/3", "2/3", 0.292], ["O", "2b", "1/3", "2/3", 0.9588]], "relaxed_in": "r²SCAN", "starting_structure": "a calculated one from the Open Quantum Materials Database"}, "values": {"electronic_permittivity": 3.81, "refractive_index": 1.95, "principal_refractive_indices": [1.944, 1.956, 1.956], "birefringence": 0.012, "reflectance_below_the_gap": 0.104, "electronic_polarisability_Å3_per_formula_unit": 2.73, "electronic_permittivity_tensor": [[3.83, 0, 0], [0, 3.83, 0], [0, 0, 3.78]], "born_charges_e": [{"site": "Zn1", "mean": 2.08, "tensor": [[2.09, 0, 0], [0, 2.09, 0], [0, 0, 2.07]]}, {"site": "Zn2", "mean": 2.09, "tensor": [[2.07, 0, 0], [0, 2.07, 0], [0, 0, 2.13]]}, {"site": "Zn3", "mean": 2.09}, {"site": "O1", "mean": -2.08, "tensor": [[-2.08, 0, 0], [0, -2.08, 0], [0, 0, -2.09]]}, {"site": "O2", "mean": -2.09, "tensor": [[-2.09, 0, 0], [0, -2.09, 0], [0, 0, -2.08]]}, {"site": "O3", "mean": -2.09, "tensor": [[-2.08, 0, 0], [0, -2.08, 0], [0, 0, -2.12]]}]}, "measured": ["Measured on ZnO (wurtzite, P63mc): electronic permittivity 3.7 (298 K).", "Measured on ZnO (wurtzite, P63mc): electronic permittivity 3.75.", "Measured on ZnO (zincite, P63mc): refractive index 2.", "Measured on ZnO (zincite, P63mc): refractive index 2.008 (at 589 nm).", "Measured on ZnO (wurtzite, P63mc): refractive index 2.029 (300 K, one of two principal indices).", "Measured on ZnO (zincite, P63mc): size of the birefringence 0.016 (at 589 nm, natural crystal, 99.63% ZnO).", "Measured on ZnO (zincite, P63mc): size of the birefringence 0.016 (at 589 nm, uniaxial positive).", "Measured on ZnO (hexagonal, P63mc): size of the birefringence 0.016 (at 589 nm)."], "ground_state": {"method": "r²SCAN", "program": "dft", "energy_above_hull_meV_per_atom": 6, "magnetic_order": "none"}, "notes_on_the_results": {"notes": ["The field's k-mesh was a little too coarse. So HSE06's response is corrected by two thirds of the change that r²SCAN shows from that mesh to a converged one, since HSE06's electronic permittivity changed by about that share in our tests. Uncorrected, the mean electronic permittivity is 3.76.", "Where the gap without exact exchange is narrow or closed, as it is here, HSE06's electronic permittivity can be far off.", "The remaining notes are on the crystal's structure and ground state.", "The crystal lies 6 meV per atom above another structure of this formula, a measured one (COD 2300450) in space group P6_3mc too but with its atoms arranged differently."]}, "run_times": {"this_property": ["HSE06 single point (12 atoms, 98 k-points): 16 s on 16 vCPUs (AMD EPYC).", "HSE06 DFPT permittivity and Born charges with their ground state (12 atoms, 98 k-points): 7.9 min on 16 vCPUs (AMD EPYC).", "r²SCAN DFPT permittivity and Born charges with their ground state (12 atoms, 98 k-points): 36 s on 16 vCPUs (AMD EPYC).", "r²SCAN DFPT permittivity and Born charges with their ground state (12 atoms, 200 k-points, 675-point k-mesh for the density and further k-points of its own for the field's response): 50 s on 16 vCPUs (AMD EPYC).", "Together these used 2.6 vCPU-hours."]}}